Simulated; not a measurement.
{"formula": "Ce2Sn5", "space_group": "Cmmm", "property": "electric field gradients and quadrupole couplings", "method": {"name": "r²SCAN", "program": "dft", "known_error": "These runs use the DFT code's usual PAW data, as the ground state did."}, "notes": ["The gradients are for atoms at rest. Vzz is the tensor's principal value of largest size. A site's number counts its element's sites in the structure's order.", "Spin–orbit coupling is left out, which can move the gradients at and beside Ce and Sn. In our tests it moved some heavy elements' by next to nothing, and Bi's in Bi₂Se₃ by over half.", "The gradients are those of the magnetic state, whose order, uneven filling of the orbitals or slight distortion can give a site a gradient or an asymmetry that the structure's symmetry forbids. Where it makes a site's atoms differ, the largest is given.", "The remaining notes are on the crystal's structure and ground state.", "r²SCAN leaves the 4f electron of trivalent Ce at the Fermi level, which can make an insulator a metal. A partly filled 4f shell has several states in r²SCAN, and a calculation can end in one that is up to 0.1 eV per atom above the lowest.", "r²SCAN can give a metal moments that are too large, or that the real one lacks, and can choose the wrong order."], "caution": "Some of these results are doubtful; see the notes after them.", "structure": {"cell": {"a": 4.575, "b": 35.619, "c": 4.689}, "sites": [["Ce", "4i", 0, 0.2983, 0], ["Ce", "4i", 0, 0.4322, 0], ["Sn", "2a", 0, 0, 0], ["Sn", "2c", 0.5, 0, 0.5], ["Sn", "4i", 0, 0.1361, 0], ["Sn", "4j", 0, 0.0712, 0.5], ["Sn", "4j", 0, 0.2224, 0.5], ["Sn", "4j", 0, 0.363, 0.5]], "relaxed_in": "r²SCAN", "starting_structure": "a calculated one from the Materials Project"}, "values": {"sites": {"Ce1": {"Vzz_1e21_V_per_m2": null}, "Ce2": {"Vzz_1e21_V_per_m2": null}, "Sn1": {"Vzz_1e21_V_per_m2": 19.2, "asymmetry": 0.49, "Vzz_axis": "along c"}, "Sn2": {"Vzz_1e21_V_per_m2": 18.3, "asymmetry": 0.22, "Vzz_axis": "along a"}, "Sn3": {"Vzz_1e21_V_per_m2": 22.0, "asymmetry": 0.38, "Vzz_axis": "along c"}, "Sn4": {"Vzz_1e21_V_per_m2": 20.2, "asymmetry": 0.27, "Vzz_axis": "along b"}, "Sn5": {"Vzz_1e21_V_per_m2": -19.9, "asymmetry": 0.76, "Vzz_axis": "along c"}, "Sn6": {"Vzz_1e21_V_per_m2": 19.7, "asymmetry": 0.33, "Vzz_axis": "along a"}}}, "ground_state": {"method": "r²SCAN", "program": "dft", "energy_above_hull_meV_per_atom": 0, "magnetic_order": "antiferromagnetic", "kind_of_order_is_decided_in_this_method": false}, "notes_on_the_results": {"notes": ["In 10²¹ V/m², Vzz comes out as +1.72 (asymmetry 0.86) at Ce1 and +1.94 (asymmetry 0.40) at Ce2. That isn't given as a value, since the f shell may be partly filled, and this calculation can't be relied on for which of its orbitals are filled.", "By Löwdin's projections in the DFT code, Sn3's p orbital along the axis of Vzz holds 0.71 electrons, and the two across it 0.91 each on average; Sn4's p orbital along the axis of Vzz holds 0.70 electrons, and the two across it 0.88 each on average; Sn5's p orbital along the axis of Vzz holds 1.07 electrons, and the two across it 0.82 each on average. These counts move charge from anions to cations, so they compare only between sites with like neighbours, and to about 0.03 electron. In our tests such counts followed large changes of a gradient, but not always those of about 10%.", "Where the asymmetry is near 1, Vzz's sign and axis say little.", "The remaining notes are on the crystal's structure and ground state.", "Learned potentials relaxed some other structures of this formula and put them higher, and DFT didn't calculate them, so one may still be lower.", "The magnetic order is undecided, since the lowest states are too close to rank with confidence."]}, "run_times": {"this_property": ["r²SCAN single point with electric field gradients (28 atoms, 147 k-points, spin-polarised): 3.9 min on 16 vCPUs (Intel Xeon).", "r²SCAN single point with electric field gradients on a coarser k-mesh as a check (28 atoms, 96 k-points, spin-polarised): 9.4 min on 16 vCPUs (Intel Xeon).", "r²SCAN single point (28 atoms, 240 k-points, spin-polarised): 17 min on 16 vCPUs (AMD EPYC).", "Together these used 8.1 vCPU-hours."]}}